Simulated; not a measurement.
{"formula": "SnCl2·2H2O", "space_group": "P2_1/c", "property": "effective masses", "method": {"name": "r²SCAN+rVV10 without spin–orbit coupling or phonons, as the bare bands' conductivity masses, averaged over each edge's carriers at 300 K", "program": "The DFT code and BoltzTraP2 26.3.1"}, "notes": ["A carrier's mass is the harmonic mean over directions.", "The distance to the next band is the least at one k-point, among the states within 0.1 eV of the edge.", "Spin–orbit coupling on its heavy atoms can change the masses markedly.", "Coordinates of k are in the reciprocal axes of the conventional cell.", "The remaining notes are on the crystal's structure and ground state.", "In a crystal of molecules, the gap in r²SCAN+rVV10 was typically 35 to 45% narrower than by G₀W₀ in our tests."], "caution": "Some of these results are doubtful; see the notes after them.", "values": {"electron_mass_mₑ": 1.4, "electron_masses_by_direction_mₑ": {"along c": 0.77, "along b": 1.6, "normal to the bc plane": 4.1}, "electron_density_of_states_mass_mₑ": 2.2, "effective_density_of_conduction_states_at_300_K_per_cm3": 8.3e+19, "conduction_bottom_at": "near k = (0.5, 0.17, 0)", "distance_to_the_next_conduction_band_eV": 0.0, "hole_mass_mₑ": 5.7, "hole_masses_by_direction_mₑ": {"along b": 3.8, "at 4° from c": 5.2, "at 4° from the normal to the bc plane": 14}, "hole_density_of_states_mass_mₑ": 12, "effective_density_of_valence_states_at_300_K_per_cm3": 1e+21, "valence_top_at": "near k = (0.08, 0.3, −0.19)", "distance_to_the_next_valence_band_eV": 0.0}, "structure": {"cell": {"a": 8.937, "b": 7.109, "c": 8.811, "beta": 113.43}, "sites": [["Sn", "4e", 0.1231, 0.2481, 0.473], ["O", "4e", 0.395, 0.1678, 0.0891], ["O", "4e", 0.4326, 0.7025, 0.5944], ["H", "4e", 0.3432, 0.7111, 0.038], ["H", "4e", 0.4013, 0.0279, 0.0983], ["H", "4e", 0.4528, 0.1984, 0.0157], ["H", "4e", 0.4905, 0.7476, 0.2067], ["Cl", "4e", 0.1962, 0.5007, 0.2061], ["Cl", "4e", 0.2244, 0.008, 0.324]], "relaxed_in": "r²SCAN+rVV10", "starting_structure": "a calculated one from the Materials Project"}, "ground_state": {"method": "r²SCAN+rVV10", "program": "dft", "energy_above_hull_meV_per_atom": 0, "magnetic_order": "none"}, "notes_on_the_results": {"on_the_method": {"known_error": "We have no test on crystals of molecules or on bands as narrow as its holes', whose masses depend strongly on the functional, and whose real carriers often hop as small polarons."}}, "run_times": {"this_property": ["r²SCAN+rVV10 single point with band energies, 7 runs (36 atoms, 24 k-points): from 5 s (bands at 2 k-points) to 35 s (bands at 320 k-points) on 16 vCPUs (AMD EPYC), summing to 2.6 min.", "BoltzTraP2, band interpolation and Boltzmann transport (36 atoms, 8 bands, 720 irreducible k-points): 14 s on 4 vCPUs (Intel Xeon).", "Together these used 42 vCPU-minutes."]}}